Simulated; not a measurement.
{"formula": "ScPtSb", "space_group": "F-43m", "property": "surface energy and band edges", "of": {"face": "(3 1 1)", "terminations": ["Pt, with Sb at 0.48 Å beneath it as cut", "Sc, with Sb at 0.96 Å beneath it as cut"]}, "method": {"name": "r²SCAN on a slab", "program": "dft"}, "notes": ["The cut breaks 14.9 Sc–Sb (3.18 Å), 9.0 Pt–Sb (2.75 Å) and 9.0 Sc–Pt (2.75 Å) bonds per nm², for the two new faces together.", "The slab's two sides differ, so its energy and stress are their means, and any pair of numbers is in the order of the terminations.", "The slab is bare and stoichiometric. A learned potential (PET-OMat) chose its cut.", "The values leave out spin–orbit coupling.", "The remaining notes are on the crystal's structure and ground state.", "With spin–orbit coupling a gap in r²SCAN is usually too narrow, so it needn't be nearer the real one than the gap without."], "caution": "Some of these results are doubtful; see the notes after them.", "values": {"mean_surface_energy_J_per_m2": null, "ionisation_energy_eV": null, "electron_affinity_eV": null}, "structure": {"cell": {"a": 6.352}, "sites": [["Sc", "4a", 0, 0, 0], ["Pt", "4c", 0.25, 0.25, 0.25], ["Sb", "4b", 0.5, 0.5, 0.5]], "relaxed_in": "r²SCAN", "starting_structure": "a calculated one from the Materials Project", "slab": {"atoms": 33, "thickness_A": 21.1, "surface_cell": {"a": 4.49, "b": 7.78, "gamma": 106.8}}}, "ground_state": {"method": "r²SCAN", "program": "dft", "energy_above_hull_meV_per_atom": 0, "magnetic_order": "none"}, "notes_on_the_results": {"notes": ["As cut, the slab has an electric field inside, from a polar cut or from charge that passes between its sides, and it wasn't relaxed. Another termination of this face needn't have one. Such a field tilts a slab's levels, and makes its energy depend on its thickness. So its figures are unreliable, and none is given as a value.", "The remaining notes are on the crystal's structure and ground state.", "Without spin–orbit coupling, a narrow gap in r²SCAN of a compound of Sb, Te, Hg or Tl can be too wide as well as too narrow."], "on_the_method": {"known_error": "None applies, since it gives no value."}}, "run_times": {"this_property": ["The learned potential PET-OMat, first guess at the structure, which DFT may not use (3 atoms): 12 s on 4 vCPUs (AMD EPYC).", "The learned potential PET-OMat, screening and relaxations of candidate slabs, 4 runs (at most 128 atoms): from 20 s (1 face) to 60 s (8 faces) on 16 vCPUs, summing to 2.4 min.", "r²SCAN relaxation in a fixed cell, 11 runs (cell with vacuum): from 16 s (15 atoms, 25 k-points, 5 steps) to 2.4 min (66 atoms, 9 k-points, 6 steps) on 16 vCPUs (AMD EPYC), summing to 10 min.", "r²SCAN single point, 16 runs: from 26 s (15 atoms, 169 k-points, cell with vacuum) to 5.0 min (66 atoms, 49 k-points, cell with vacuum) on 16 vCPUs (AMD EPYC), summing to 21 min.", "r²SCAN single point, 14 runs: from 11 s (3 atoms, 490 k-points) to 84 s (3 atoms, 3,393 k-points) on 4 vCPUs (AMD EPYC), summing to 9.6 min.", "r²SCAN single point with band energies, 3 runs (cell with vacuum): from 93 s (42 atoms, 81 k-points, bands at 16 k-points) to 4.5 min (66 atoms, 16 k-points, bands at 20 k-points) on 16 vCPUs (AMD EPYC), summing to 7.8 min.", "r²SCAN single point with band energies, 2 runs (3 atoms, bands at 1 k-point): 5 s (7×7×7 k-mesh) and 6 s (6×6×6 k-mesh) on 4 vCPUs (AMD EPYC).", "HSE06 single point (3 atoms, 6×6×6 k-mesh): 8 s on 16 vCPUs (Intel Xeon).", "HSE06 single point, 4 runs (cell with vacuum): from 6.0 min (15 atoms, 25 k-points) to 93 min (48 atoms, 6 k-points) on 16 vCPUs (AMD EPYC), summing to 2.6 h.", "Together these used 54 vCPU-hours.", "These runs were for 6 cuts of its faces together."]}}